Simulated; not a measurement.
{"formula": "La2BiN", "space_group": "P4/nmm", "property": "shifts of the vibrations at Γ with pressure", "method": {"name": "harmonic modes at Γ, from force constants by displacements in r²SCAN+rVV10, in cells with 2% less and more volume, with the shape and atoms relaxed", "program": "The DFT code, with our own scripts for the modes and their slopes", "known_error": "In our only test on a metal, Sb, the slope was nearly twice the measured one, while in 14 insulators without moments, half of 62 measured slopes, all under 10 cm⁻¹ per GPa, were met within 0.4."}, "notes": ["A Grüneisen parameter is −d ln ν/d ln V, and a slope is that times the frequency over the bulk modulus, both at zero pressure and 0 K.", "A line whose frequency is imaginary or zero is given no shift.", "In our tests, two codes' Grüneisen parameters differed by up to 0.15 for lines above 170 cm⁻¹, and mostly by up to 0.4 for those from 90 to 150, and none under 90 was compared. For a line near 90 cm⁻¹ that pressure softens fast, they were −5.9 and −4.4.", "In our tests on 20 non-magnetic metals in r²SCAN, 1.5 times the k-points along each axis changed the highest line's Grüneisen parameter by 3% or less in 18, and by 10 and 14% in the other two.", "A negative frequency is an imaginary one.", "The k-points can move a metal's low modes far: in our tests a denser mesh raised one by half in one metal, and made a large imaginary one real in another.", "The vibrations are calculated without spin–orbit coupling, which can shift them with such heavy atoms."], "caution": "Some of these results are doubtful; see the notes after them.", "values": {"highest_mode_slope_cm-1_per_GPa": 5.1, "highest_mode_gruneisen_parameter": 0.67, "least_gruneisen_parameter_of_modes_from_50_cm-1": -2.4, "modes": [{"frequency_cm-1": -17, "symmetry": "Eg", "allowed_in": "Raman", "gruneisen_parameter": null, "slope_cm-1_per_GPa": null, "kinetic_energy_and_motion": "Bi 53%, La 36%"}, {"frequency_cm-1": 53, "symmetry": "Eu", "allowed_in": "infrared", "gruneisen_parameter": 4.3, "slope_cm-1_per_GPa": 3.6, "kinetic_energy_and_motion": "La 67%, Bi 33%"}, {"frequency_cm-1": 72, "symmetry": "A1g", "allowed_in": "Raman", "gruneisen_parameter": 2.2, "slope_cm-1_per_GPa": 2.5, "kinetic_energy_and_motion": "Bi 100%"}, {"frequency_cm-1": 79, "symmetry": "B1g", "allowed_in": "Raman", "gruneisen_parameter": 1.2, "slope_cm-1_per_GPa": 1.5, "kinetic_energy_and_motion": "La 100%"}, {"frequency_cm-1": 83, "symmetry": "A2u", "allowed_in": "infrared", "gruneisen_parameter": 2.6, "slope_cm-1_per_GPa": 3.5, "kinetic_energy_and_motion": "Bi 57%, La 42%"}, {"frequency_cm-1": 93, "symmetry": "Eg", "allowed_in": "Raman", "gruneisen_parameter": 0.9, "slope_cm-1_per_GPa": 1.3, "kinetic_energy_and_motion": "La 49%, Bi 46%"}, {"frequency_cm-1": 94, "symmetry": "Eu", "allowed_in": "infrared", "gruneisen_parameter": 1.0, "slope_cm-1_per_GPa": 1.5, "kinetic_energy_and_motion": "La 76%, Bi 24%"}, {"frequency_cm-1": 126, "symmetry": "A1g", "allowed_in": "Raman", "gruneisen_parameter": 1.2, "slope_cm-1_per_GPa": 2.3, "kinetic_energy_and_motion": "La 97%"}, {"frequency_cm-1": 127, "symmetry": "Eg", "allowed_in": "Raman", "gruneisen_parameter": -2.4, "slope_cm-1_per_GPa": -4.9, "kinetic_energy_and_motion": "La 75%, N 24%"}, {"frequency_cm-1": 171, "symmetry": "A2u", "allowed_in": "infrared", "gruneisen_parameter": 0.88, "slope_cm-1_per_GPa": 2.4, "kinetic_energy_and_motion": "La 99%"}, {"frequency_cm-1": 201, "symmetry": "Eg", "allowed_in": "Raman", "gruneisen_parameter": 2.89, "slope_cm-1_per_GPa": 9.2, "kinetic_energy_and_motion": "N 60%, La 39%; stretches La–N"}, {"frequency_cm-1": 217, "symmetry": "Eu", "allowed_in": "infrared", "gruneisen_parameter": 1.94, "slope_cm-1_per_GPa": 6.7, "kinetic_energy_and_motion": "N 97%; stretches La–N"}, {"frequency_cm-1": 458, "symmetry": "A2u", "allowed_in": "infrared", "gruneisen_parameter": 0.54, "slope_cm-1_per_GPa": 3.9, "kinetic_energy_and_motion": "N 97%; stretches La–N"}, {"frequency_cm-1": 479, "symmetry": "A1g", "allowed_in": "Raman", "gruneisen_parameter": 0.67, "slope_cm-1_per_GPa": 5.1, "kinetic_energy_and_motion": "N 97%; stretches La–N"}], "bulk_modulus_GPa": 63, "percent_change_of_axes_for_1_percent_of_volume": {"a": 0.3, "c": 0.4}}, "structure": {"origin_choice": 2, "cell": {"a": 4.81, "c": 9.498}, "sites": [["La", "2a", 0.75, 0.25, 0], ["La", "2c", 0.25, 0.25, 0.3269], ["Bi", "2c", 0.25, 0.25, 0.6995], ["N", "2c", 0.25, 0.25, 0.0884]], "relaxed_in": "r²SCAN+rVV10", "starting_structure": "a calculated one from the Materials Project"}, "ground_state": {"method": "r²SCAN+rVV10", "program": "dft", "energy_above_hull_meV_per_atom": 0, "magnetic_order": "none"}, "notes_on_the_results": {"notes": ["If it's really a metal, free electrons largely hide the infrared lines.", "The lowest frequency is too near zero to tell whether the crystal would distort, since for such a vibration a real one under 41 cm⁻¹ can't be told from an imaginary one.", "Its harmonic spectrum, by frozen waves, has a mode of 37i cm⁻¹ at Z, so the crystal may distort at 0 K, and all of this is for the undistorted structure.", "The remaining notes are on the crystal's structure and ground state.", "The ground state's bands, in r²SCAN+rVV10, touch or overlap only slightly, and that functional can close a real gap.", "Spin–orbit coupling takes the ground state's density of states at the Fermi level from 0.06 to 0.10 per eV per atom."]}, "run_times": {"this_property": ["r²SCAN+rVV10 relaxation in a fixed cell, 7 runs (8 atoms, 400 k-points): from 9 s (1 step) to 20 s (5 steps) on 16 vCPUs (AMD EPYC), summing to 1.7 min.", "r²SCAN+rVV10 finite-difference Γ-point phonons with their ground state, 3 runs (8 atoms, 400 k-points): 2.3 to 2.9 min each on 16 vCPUs (AMD EPYC), summing to 7.8 min.", "Together these used 2.5 vCPU-hours."]}}